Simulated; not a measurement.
{"material": "Sc(0001) on MgAl₂O₄(001) (spinel structure)", "family": "metal films on ceramics with which they would react", "design": {"metal": "Sc(0001)", "substrate": "MgAl2O4(001)"}, "interface": "Sc(0001) on MgAl₂O₄(001) (spinel structure)", "metal_structure": "hcp", "model": "A clean film on a clean face, at 0 K. It is strained to a common cell with at least six of its atoms to a layer, and never to a smaller one or a multiple of that, even where the two lattices match, so it usually meets the face at many different sites. The work of adhesion is the work to part them, or twice the metal's surface energy if that is less. The contact angle follows from it by the Young–Dupré equation.", "method": "r²SCAN+rVV10 with PAW at 450 eV, in the DFT code. The learned potential PET-MAD searched for the face's reconstruction and the film's placing, and DFT relaxed the lowest that it found, with the ceramic's lower half held and the film's outer layers rigid. There is no dipole correction. Each material's crystal and surface energy, and an insulator's band edges, were calculated once beforehand, and aren't among this design's timed runs.", "check_against_measurements": {"summary": "This method failed its check. On 45 pairs that would react, changes in the work of adhesion were 1.3 J/m² from those of liquid drops, mostly read at second hand, where 0.45 was allowed and predicting none gives 0.94. Under half of the large changes had the right sign. The drops' works were divided by 0.78, for temperature. A real drop lies on the products of its reaction, while this film lies on the unreacted crystal. The angle was not scored, and the height and any barrier are unchecked.", "properties": {}}, "known_limit": "The work to part is the strained film's, while the metal's surface energy is the unstrained one. The contact angle, the cap on the work of adhesion and any interface energy therefore mix the two, and may be biased where the strain changes the film's area by over 5%, as it does in this cell. The size of that bias wasn't calculated.", "warnings": ["This face is polar, so half of its outermost plane was moved to the slab's other side. A real one may be compensated otherwise."], "caution": "Some of these results are doubtful; see the notes after them.", "work_of_adhesion_J_per_m2": 1.41, "work_to_part_J_per_m2": 1.41, "work_to_part_before_sides_relax_J_per_m2": 2.29, "work_to_part_by_PET_MAD_J_per_m2": 1.12, "contact_angle_degrees": 93, "metal_surface_energy_J_per_m2": 1.5, "ceramic_surface_energy_mean_of_both_faces_J_per_m2": 1.57, "first_layer_above_highest_ceramic_atom_angstrom": 2.07, "first_layer_to_nearest_ceramic_atom": {"Sc–Mg": {"least_angstrom": 2.93, "mean_angstrom": 3.25}, "Sc–O": {"least_angstrom": 2.09, "mean_angstrom": 2.3}, "Sc–Al": {"least_angstrom": 2.77, "mean_angstrom": 3.0}}, "in_the_top_angstrom_of_a_cell_of_the_bare_face": "8 O, 3 Mg and 4 Al", "area_angstrom2": 130.2, "film_principal_strains": [-0.0274, -0.0641], "angle_as_laid_between_film_shortest_in_plane_bond_and_face_shortest_repeat_degrees": 0.0, "k_mesh": [2, 2, 1], "electron_barrier_with_HSE06_edges_eV": 2.12, "ceramic_HSE06_gap_on_its_mesh_eV": 7.25, "barrier_range_over_the_middle_atoms_eV": 0.48, "barrier_definition": "The bulk's HSE06 conduction edge, lined up on the electrostatic potential at the slab's middle atoms, less the slab's r²SCAN+rVV10 Fermi level. The range is the span of those atoms' line-ups. That span is between single sites of a thin, relaxed slab, and isn't the mean's error. In 173 test designs the innermost atoms alone moved the mean by at most about 0.25 eV.", "bulk_HSE06_and_r2SCAN_edges_seconds_on_16_CPUs": 7, "structure_relaxed_by_PET_MAD": {"cell_angstrom": [[0.0, 11.412, 0.0], [-11.412, 0.0, 0.0], [0.0, 0.0, 27.627]], "elements": ["Mg", "Mg", "O", "O", "O", "O", "O", "O", "O", "O", "Al", "Al", "Al", "Al", "Al", "Al", "Al", "Al", "O", "O", "O", "O", "O", "O", "O", "O", "Mg", "Mg", "Mg", "Mg", "O", "O", "O", "O", "O", "O", "O", "O", "Al", "Al", "Al", "Al", "Al", "Al", "Al", "Al", "O", "O", "O", "O", "O", "O", "O", "O", "Mg", "Mg", "Mg", "Mg", "O", "O", "O", "O", "O", "O", "O", "O", "Al", "Al", "Al", "Al", "Al", "Al", "Al", "Al", "O", "O", "O", "O", "O", "O", "O", "O", "Mg", "Mg", "Mg", "Mg", "O", "O", "O", "O", "O", "O", "O", "O", "Al", "Al", "Al", "Al", "Al", "Al", "Al", "Al", "O", "O", "O", "O", "O", "O", "O", "O", "Mg", "Mg", "Sc", "Sc", "Sc", "Sc", "Sc", "Sc", "Sc", "Sc", "Sc", "Sc", "Sc", "Sc", "Sc", "Sc", "Sc", "Sc", "Sc", "Sc", "Sc", "Sc", "Sc", "Sc", "Sc", "Sc", "Sc", "Sc", "Sc", "Sc", "Sc", "Sc", "Sc", "Sc", "Sc", "Sc", "Sc", "Sc", "Sc", "Sc", "Sc", "Sc", "Sc", "Sc", "Sc", "Sc", "Sc", "Sc", "Sc", "Sc", "Sc", "Sc", "Sc", "Sc", "Sc", "Sc", "Sc", "Sc", "Sc", "Sc", "Sc", "Sc"], "positions_angstrom": [[-7.124, 7.127, 5.718], [-1.418, 1.421, 5.718], [-0.004, 11.315, 5.502], [-5.71, 5.609, 5.502], [-11.408, 5.427, 5.536], [-5.702, 11.133, 5.536], [-0.007, 8.838, 5.535], [-5.713, 3.132, 5.535], [-11.412, 2.95, 5.5], [-5.706, 8.656, 5.5], [-7.097, 4.261, 5.802], [-1.391, 9.968, 5.802], [-1.378, 4.291, 5.783], [-7.084, 9.997, 5.783], [-10.022, 4.299, 5.802], [-4.316, 10.005, 5.802], [-4.329, 4.267, 5.784], [-10.035, 9.973, 5.784], [-8.476, 5.534, 5.738], [-2.77, 11.24, 5.738], [-2.94, 5.535, 5.719], [-8.646, 11.241, 5.719], [-8.646, 3.025, 5.738], [-2.94, 8.731, 5.738], [-2.769, 3.024, 5.719], [-8.475, 8.73, 5.719], [-0.001, 7.133, 6.464], [-5.707, 1.427, 6.464], [-9.993, 1.432, 5.716], [-4.287, 7.138, 5.716], [-9.812, 4.295, 7.634], [-4.106, 10.001, 7.634], [-4.114, 4.265, 7.608], [-9.82, 9.971, 7.608], [-7.307, 4.264, 7.634], [-1.601, 9.97, 7.634], [-1.593, 4.294, 7.608], [-7.299, 10.0, 7.608], [-8.536, 2.854, 7.757], [-2.83, 8.56, 7.757], [-2.88, 2.859, 7.715], [-8.586, 8.565, 7.715], [-2.826, 5.7, 7.714], [-8.533, 11.407, 7.714], [-8.584, 5.705, 7.757], [-2.878, 11.411, 7.757], [-1.541, 7.128, 7.762], [-7.247, 1.422, 7.762], [-7.348, 7.136, 7.731], [-1.642, 1.43, 7.731], [-4.065, 7.128, 7.731], [-9.771, 1.422, 7.731], [-9.873, 7.137, 7.762], [-4.167, 1.431, 7.762], [0.0, 9.986, 8.686], [-5.706, 4.28, 8.686], [0.0, 4.28, 8.686], [-5.706, 9.986, 8.686], [-2.853, 8.344, 9.652], [-8.55, 2.643, 9.64], [-8.58, 8.437, 9.58], [-2.854, 2.719, 9.576], [-2.849, 5.842, 9.576], [-8.552, 0.131, 9.586], [-8.579, 5.919, 9.647], [-2.857, 0.208, 9.641], [-9.991, 1.407, 9.607], [-4.297, 7.119, 9.585], [-10.008, 7.152, 9.648], [-4.287, 1.449, 9.639], [-1.408, 7.114, 9.654], [-7.108, 1.402, 9.649], [-1.402, 1.439, 9.608], [-7.127, 7.168, 9.597], [0.006, 2.679, 9.806], [-5.702, 8.397, 9.799], [-11.39, 8.403, 9.848], [-5.678, 2.696, 9.814], [-0.011, 5.867, 9.843], [-5.7, 0.165, 9.835], [-11.367, 0.152, 9.817], [-5.688, 5.882, 9.747], [-8.538, 5.729, 11.671], [-2.849, 11.406, 11.646], [-2.924, 4.282, 10.692], [-8.65, 9.99, 10.732], [-1.305, 7.176, 11.647], [-6.991, 1.494, 11.628], [-1.287, 1.36, 11.582], [-7.019, 7.094, 11.534], [-10.061, 1.484, 11.666], [-4.404, 7.134, 11.635], [-10.093, 7.092, 11.707], [-4.352, 1.414, 11.657], [-0.082, 5.687, 11.754], [-5.753, 11.415, 11.739], [-11.417, 11.396, 11.746], [-5.73, 5.699, 11.626], [-11.415, 8.574, 11.766], [-5.681, 2.891, 11.707], [-0.077, 2.826, 11.731], [-5.797, 8.537, 11.723], [-10.161, 4.281, 11.896], [-4.452, 9.969, 11.898], [-10.217, 9.99, 11.893], [-4.492, 4.318, 11.831], [-1.388, 9.972, 11.861], [-7.024, 4.31, 11.818], [-1.313, 4.249, 11.78], [-7.003, 9.995, 11.766], [-2.892, 8.535, 11.664], [-8.533, 2.942, 11.613], [-13.008, 9.932, 14.039], [-12.458, 12.797, 14.476], [-18.864, 10.018, 13.8], [-21.714, 10.02, 14.346], [-13.366, 15.581, 13.786], [-15.462, 13.216, 13.844], [-18.229, 12.855, 14.177], [-9.686, 12.755, 13.781], [-12.689, 18.424, 14.227], [-15.606, 18.001, 13.769], [-18.24, 15.779, 14.044], [-10.245, 15.685, 14.131], [-15.945, 21.365, 14.133], [-18.302, 18.676, 14.416], [-21.241, 18.618, 13.911], [-11.243, 11.108, 16.964], [-13.554, 13.414, 17.015], [-16.509, 12.435, 16.795], [-19.614, 11.631, 16.671], [-12.544, 16.403, 16.726], [-15.679, 15.593, 16.358], [-18.766, 14.673, 16.893], [-21.828, 14.017, 16.791], [-11.732, 19.498, 16.825], [-14.839, 18.716, 16.715], [-17.848, 17.69, 17.06], [-20.88, 17.105, 16.826], [-14.155, 10.328, 16.898], [-17.244, 9.377, 16.87], [-20.165, 20.051, 16.759], [-12.408, 9.721, 19.535], [-14.69, 12.004, 19.535], [-17.734, 11.243, 19.535], [-20.777, 10.482, 19.535], [-13.93, 15.047, 19.535], [-16.973, 14.286, 19.535], [-20.016, 13.525, 19.535], [-11.647, 12.764, 19.535], [-13.169, 18.09, 19.535], [-16.212, 17.329, 19.535], [-19.255, 16.569, 19.535], [-10.886, 15.808, 19.535], [-15.451, 20.373, 19.535], [-18.494, 19.612, 19.535], [-21.538, 18.851, 19.535], [-11.14, 10.989, 22.127], [-13.422, 13.272, 22.127], [-16.466, 12.511, 22.127], [-19.509, 11.75, 22.127], [-12.662, 16.315, 22.127], [-15.705, 15.554, 22.127], [-18.748, 14.793, 22.127], [-21.791, 14.033, 22.127], [-11.901, 19.358, 22.127], [-14.944, 18.597, 22.127], [-17.987, 17.837, 22.127], [-21.03, 17.076, 22.127], [-14.183, 10.228, 22.127], [-17.226, 9.468, 22.127], [-20.27, 20.119, 22.127]]}, "structure_relaxed_by_DFT": {"cell_angstrom": [[0.0, 11.412, 0.0], [-11.412, 0.0, 0.0], [0.0, 0.0, 27.627]], "elements": ["Mg", "Mg", "O", "O", "O", "O", "O", "O", "O", "O", "Al", "Al", "Al", "Al", "Al", "Al", "Al", "Al", "O", "O", "O", "O", "O", "O", "O", "O", "Mg", "Mg", "Mg", "Mg", "O", "O", "O", "O", "O", "O", "O", "O", "Al", "Al", "Al", "Al", "Al", "Al", "Al", "Al", "O", "O", "O", "O", "O", "O", "O", "O", "Mg", "Mg", "Mg", "Mg", "O", "O", "O", "O", "O", "O", "O", "O", "Al", "Al", "Al", "Al", "Al", "Al", "Al", "Al", "O", "O", "O", "O", "O", "O", "O", "O", "Mg", "Mg", "Mg", "Mg", "O", "O", "O", "O", "O", "O", "O", "O", "Al", "Al", "Al", "Al", "Al", "Al", "Al", "Al", "O", "O", "O", "O", "O", "O", "O", "O", "Mg", "Mg", "Sc", "Sc", "Sc", "Sc", "Sc", "Sc", "Sc", "Sc", "Sc", "Sc", "Sc", "Sc", "Sc", "Sc", "Sc", "Sc", "Sc", "Sc", "Sc", "Sc", "Sc", "Sc", "Sc", "Sc", "Sc", "Sc", "Sc", "Sc", "Sc", "Sc", "Sc", "Sc", "Sc", "Sc", "Sc", "Sc", "Sc", "Sc", "Sc", "Sc", "Sc", "Sc", "Sc", "Sc", "Sc", "Sc", "Sc", "Sc", "Sc", "Sc", "Sc", "Sc", "Sc", "Sc", "Sc", "Sc", "Sc", "Sc", "Sc", "Sc"], "positions_angstrom": [[-7.124, 7.127, 5.718], [-1.418, 1.421, 5.718], [-0.004, 11.315, 5.502], [-5.71, 5.609, 5.502], [-11.408, 5.427, 5.536], [-5.702, 11.133, 5.536], [-0.007, 8.838, 5.535], [-5.713, 3.132, 5.535], [-11.412, 2.95, 5.5], [-5.706, 8.656, 5.5], [-7.097, 4.261, 5.802], [-1.391, 9.968, 5.802], [-1.378, 4.291, 5.783], [-7.084, 9.997, 5.783], [-10.022, 4.299, 5.802], [-4.316, 10.005, 5.802], [-4.329, 4.267, 5.784], [-10.035, 9.973, 5.784], [-8.476, 5.534, 5.738], [-2.77, 11.24, 5.738], [-2.94, 5.535, 5.719], [-8.646, 11.241, 5.719], [-8.646, 3.025, 5.738], [-2.94, 8.731, 5.738], [-2.769, 3.024, 5.719], [-8.475, 8.73, 5.719], [-0.001, 7.133, 6.464], [-5.707, 1.427, 6.464], [-9.993, 1.432, 5.716], [-4.287, 7.138, 5.716], [-9.812, 4.295, 7.634], [-4.106, 10.001, 7.634], [-4.114, 4.265, 7.608], [-9.82, 9.971, 7.608], [-7.307, 4.264, 7.634], [-1.601, 9.97, 7.634], [-1.593, 4.294, 7.608], [-7.299, 10.0, 7.608], [-8.536, 2.854, 7.757], [-2.83, 8.56, 7.757], [-2.88, 2.859, 7.715], [-8.586, 8.565, 7.715], [-2.826, 5.7, 7.714], [-8.533, 11.407, 7.714], [-8.584, 5.705, 7.757], [-2.878, 11.411, 7.757], [-1.541, 7.128, 7.762], [-7.247, 1.422, 7.762], [-7.348, 7.136, 7.731], [-1.642, 1.43, 7.731], [-4.065, 7.128, 7.731], [-9.771, 1.422, 7.731], [-9.873, 7.137, 7.762], [-4.167, 1.431, 7.762], [0.0, 9.986, 8.686], [-5.706, 4.28, 8.686], [0.0, 4.28, 8.686], [-5.706, 9.986, 8.686], [-2.852, 8.341, 9.631], [-8.546, 2.638, 9.63], [-8.582, 8.44, 9.578], [-2.852, 2.721, 9.569], [-2.848, 5.836, 9.569], [-8.552, 0.125, 9.582], [-8.574, 5.922, 9.63], [-2.857, 0.207, 9.627], [-9.989, 1.401, 9.619], [-4.3, 7.113, 9.592], [-10.006, 7.154, 9.659], [-4.284, 1.447, 9.645], [-1.414, 7.104, 9.659], [-7.107, 1.396, 9.656], [-1.403, 1.44, 9.61], [-7.132, 7.174, 9.603], [0.005, 2.678, 9.787], [-5.714, 8.397, 9.786], [-11.399, 8.402, 9.838], [-5.68, 2.686, 9.795], [-0.014, 5.863, 9.832], [-5.699, 0.161, 9.825], [-11.373, 0.149, 9.801], [-5.71, 5.893, 9.73], [-8.537, 5.678, 11.618], [-2.855, 11.411, 11.623], [-2.895, 4.279, 10.706], [-8.653, 9.989, 10.751], [-1.311, 7.164, 11.635], [-6.986, 1.484, 11.617], [-1.294, 1.366, 11.55], [-7.025, 7.095, 11.556], [-10.064, 1.47, 11.624], [-4.39, 7.133, 11.58], [-10.079, 7.081, 11.65], [-4.35, 1.413, 11.631], [-0.057, 5.669, 11.715], [-5.745, 11.39, 11.703], [-11.443, 11.401, 11.708], [-5.732, 5.682, 11.579], [-11.445, 8.58, 11.723], [-5.648, 2.905, 11.657], [-0.063, 2.821, 11.685], [-5.787, 8.556, 11.679], [-10.137, 4.265, 11.827], [-4.436, 9.96, 11.83], [-10.239, 9.991, 11.895], [-4.492, 4.34, 11.755], [-1.394, 9.971, 11.807], [-7.013, 4.296, 11.736], [-1.287, 4.241, 11.788], [-7.005, 9.988, 11.753], [-2.896, 8.558, 11.61], [-8.522, 2.914, 11.601], [-13.128, 9.933, 14.004], [-12.483, 12.765, 14.372], [-18.856, 10.041, 13.814], [-21.83, 10.01, 14.134], [-13.245, 15.585, 13.802], [-15.464, 13.184, 13.828], [-18.23, 12.891, 14.006], [-9.673, 12.719, 13.766], [-12.585, 18.51, 14.136], [-15.528, 17.963, 13.657], [-18.127, 15.741, 13.954], [-10.116, 15.638, 14.034], [-16.005, 21.296, 14.063], [-18.257, 18.612, 14.147], [-21.184, 18.644, 13.809], [-11.203, 11.152, 16.896], [-13.565, 13.524, 17.023], [-16.544, 12.518, 16.798], [-19.625, 11.718, 16.615], [-12.52, 16.527, 16.798], [-15.679, 15.664, 16.342], [-18.786, 14.742, 16.871], [-21.872, 14.099, 16.807], [-11.711, 19.58, 16.861], [-14.782, 18.833, 16.629], [-17.806, 17.795, 16.978], [-20.839, 17.188, 16.769], [-14.13, 10.462, 16.866], [-17.204, 9.477, 16.897], [-20.112, 20.118, 16.612], [-12.411, 9.767, 19.505], [-14.694, 12.05, 19.505], [-17.737, 11.289, 19.505], [-20.78, 10.528, 19.505], [-13.933, 15.093, 19.505], [-16.976, 14.332, 19.505], [-20.019, 13.571, 19.505], [-11.65, 12.81, 19.505], [-13.172, 18.136, 19.505], [-16.215, 17.375, 19.505], [-19.258, 16.614, 19.505], [-10.89, 15.854, 19.505], [-15.454, 20.418, 19.505], [-18.498, 19.658, 19.505], [-21.541, 18.897, 19.505], [-11.143, 11.035, 22.097], [-13.426, 13.318, 22.097], [-16.469, 12.557, 22.097], [-19.512, 11.796, 22.097], [-12.665, 16.361, 22.097], [-15.708, 15.6, 22.097], [-18.751, 14.839, 22.097], [-21.794, 14.078, 22.097], [-11.904, 19.404, 22.097], [-14.947, 18.643, 22.097], [-17.99, 17.882, 22.097], [-21.034, 17.122, 22.097], [-14.186, 10.274, 22.097], [-17.23, 9.514, 22.097], [-20.273, 20.165, 22.097]]}, "notes_on_the_results": {"warnings": ["The first layer's atoms have moved sideways against one another by 1.2 Å in rms, so that layer has turned or rearranged under the rest of the film, and the results are for that structure. In PET-MAD this placing takes 1.12 J/m² to part, against a median of 1.08 for all 16.", "By PET-MAD's energies of known phases, these two would react, by 0.43 eV an atom. This is their contact before any new phase has grown."]}, "run_times": ["search of a film's placings with PET-MAD (172 atoms): 148 s on 16 vCPUs (AMD EPYC).", "r²SCAN+rVV10 relaxation of a slab, 6 runs (60 to 172 atoms): 23 to 912 s each on 16 vCPUs (AMD EPYC).", "r²SCAN+rVV10 levels of a slab (172 atoms): 75 s on 16 vCPUs (AMD EPYC)."]}